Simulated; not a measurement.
{"formula": "Co2TaAl", "space_group": "P4/mmm", "property": "plasma frequency and Fermi velocity", "method": {"name": "r²SCAN", "program": "The DFT code and BoltzTraP2 26.3.1", "known_error": "In our tests on 28 metals, its plasma frequencies missed the measured ones by 13% in the median and were mostly too high, most of all in the magnets Fe and FeSn, at 1.7 and 2.6 times the measured."}, "notes": ["BoltzTraP2 interpolated the bands from 354 irreducible k-points. The sums over the Fermi surface are at 300 K, without spin–orbit coupling. The plasma frequency is Drude's, unscreened. All electrons are taken to have one mean free path λ, which isn't calculated. Correlations that make electrons heavier are left out.", "These are the figures of the magnetic order that is given, and can change much with that order.", "The remaining notes are on the crystal's structure and ground state.", "r²SCAN puts the magnetic metals Cr, Fe and Co too low in energy beside many of their compounds, so one that has been made can seem unstable, most of all where that element is among its competing phases.", "r²SCAN can give a metal moments that are too large, or that the real one lacks, and can choose the wrong order."], "structure": {"cell": {"a": 2.989, "c": 5.908}, "sites": [["Co", "2g", 0, 0, 0.254], ["Ta", "1c", 0.5, 0.5, 0], ["Al", "1d", 0.5, 0.5, 0.5]], "relaxed_in": "r²SCAN", "starting_structure": "a calculated one from the Open Quantum Materials Database"}, "values": {"plasma_frequency_eV": 4.06, "rms_fermi_velocity_1e5_m_per_s": 4.95, "resistivity_times_mean_free_path_1e-16_ohm_m2": 16.4, "lowest_plasma_frequency_eV": 3.89, "highest_plasma_frequency_eV": 4.14, "resistivity_times_mean_free_path_along_best_axis_1e-16_ohm_m2": 14.9, "resistivity_times_mean_free_path_along_worst_axis_1e-16_ohm_m2": 20.6, "spin_polarisation_of_current_percent": 64}, "ground_state": {"method": "r²SCAN", "program": "dft", "energy_above_hull_meV_per_atom": 133, "magnetic_order": "ferromagnetic"}, "notes_on_the_results": {"notes": ["The plasma frequency is 4.14 eV in the ab plane and 3.89 along c, with a root mean square of 4.06.", "The resistivity times λ is 14.9 × 10⁻¹⁶ Ω m² in the ab plane and 20.6 along c, with a harmonic mean of 16.4.", "The mean plasma frequency is 3.67 eV for the majority spin and 1.73 eV for the minority spin, which add in squares. In these sums the two spins have 0.31 and 0.03 states per eV and atom, with root-mean-square velocities of 4.71 and 6.79 × 10⁵ m/s. With one relaxation time, the current's spin polarisation is 64%, in favour of the majority spin.", "The remaining notes are on the crystal's structure and ground state.", "The crystal lies 133 meV per atom above another structure of this formula, one from the Materials Project in space group Fm-3m."]}, "run_times": {"this_property": ["r²SCAN single point with band energies, 3 runs (4 atoms, 4,096 k-points, spin-polarised): from 12 s (bands at 140 k-points) to 18 s (bands at 320 k-points) on 16 vCPUs, summing to 45 s.", "BoltzTraP2, band interpolation and Boltzmann transport, 2 runs (4 atoms, 7 bands): 10 s (354 irreducible k-points) and 12 s (140 irreducible k-points) on 4 vCPUs (AMD EPYC).", "Together these used 13 vCPU-minutes."]}}